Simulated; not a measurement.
{"formula": "C7H8MnO7", "space_group": "P3_221", "property": "infrared spectrum", "method": {"name": "r²SCAN+rVV10, from the harmonic vibrations at Γ and the Born charges, with those charges from Berry phases, and with the electronic permittivity in HSE06", "program": "dft", "known_error": "In our tests of r²SCAN on 200 measured infrared and Raman lines of 41 crystals, half of the frequencies were within 1.6% and nine in ten within 7%, soft ones worst, but no intensity was compared with a measurement; none of those tests was on a magnet."}, "notes": ["In our tests HSE06's electronic permittivity was 5% below the measured one in MnO, and 7 to 25% below PBEsol+U's in four oxides.", "By symmetry, the optical modes are 32A1, seen in Raman spectra alone; 36A2, seen in infrared spectra alone; and 68E, seen in both Raman and infrared spectra.", "Only a few kinds of bond are examined in naming a mode's motion, so it may also stretch others.", "The lines are at their harmonic, transverse frequencies. Stability away from Γ wasn't calculated. Intensities are areas, averaged over directions and for a mole of the formula as it's written. A relative one has the largest as 100, and is null where symmetry forbids the line. Brackets give the direction of the field that is absorbed. Only the main shares of the kinetic energy are given.", "The remaining notes are on the crystal's structure and ground state.", "Without a U, the gap in r²SCAN+rVV10 of a compound with moments on an open d shell can be several times too narrow.", "r²SCAN+rVV10 can choose the wrong magnetic order, or give one to a crystal that really has none."], "caution": "Some of these results are doubtful; see the notes after them.", "structure": {"cell": {"a": 9.017, "c": 10.733}, "sites": [["Mn", "3a", 0.0305, 0, "2/3"], ["H", "6c", 0.0734, 0.4736, 0.6394], ["H", "6c", 0.128, 0.7492, 0.5506], ["H", "6c", 0.1835, 0.7967, 0.3609], ["H", "6c", 0.3024, 0.736, 0.4178], ["C", "3b", 0.2587, 0, "1/6"], ["C", "3b", 0.4221, 0, "1/6"], ["C", "3b", 0.7297, 0, "1/6"], ["C", "6c", 0.0411, 0.5185, 0.7233], ["C", "6c", 0.0448, 0.6741, 0.725], ["O", "3b", 0.8765, 0, "1/6"], ["O", "6c", 0.0551, 0.2196, 0.9295], ["O", "6c", 0.088, 0.7837, 0.6274], ["O", "6c", 0.1869, 0.7158, 0.421]], "relaxed_in": "r²SCAN+rVV10", "starting_structure": "a measured one from the Crystallography Open Database"}, "values": {"infrared_active_lines": 104, "strongest_line_cm-1": 2850, "its_intensity_km_per_mol": 6855, "total_intensity_km_per_mol": 19669, "highest_polar_longitudinal_frequency_cm-1": 3806, "lines": [{"frequency_cm-1": 40, "symmetry": "A2 (∥ c)", "relative_intensity": 0, "raman_active": false, "kinetic_energy": "O 52%, C 39%"}, {"frequency_cm-1": 55, "symmetry": "E (⊥ c)", "relative_intensity": 0, "raman_active": true, "kinetic_energy": "O 56%, C 34%"}, {"frequency_cm-1": 57, "symmetry": "E (⊥ c)", "relative_intensity": 0, "raman_active": true, "kinetic_energy": "O 61%, C 22%"}, {"frequency_cm-1": 58, "symmetry": "A1", "relative_intensity": null, "raman_active": true, "kinetic_energy": "O 53%, Mn 25%, C 16%"}, {"frequency_cm-1": 60, "symmetry": "A2 (∥ c)", "relative_intensity": 0, "raman_active": false, "kinetic_energy": "O 74%, C 22%", "motion": "turns C₇H₄O₅ groups"}, {"frequency_cm-1": 72, "symmetry": "A1", "relative_intensity": null, "raman_active": true, "kinetic_energy": "O 56%, Mn 21%, C 16%"}, {"frequency_cm-1": 79, "symmetry": "A2 (∥ c)", "relative_intensity": 0, "raman_active": false, "kinetic_energy": "O 69%, C 18%", "motion": "shifts H₂O groups"}, {"frequency_cm-1": 79, "symmetry": "E (⊥ c)", "relative_intensity": 0, "raman_active": true, "kinetic_energy": "O 75%, C 20%"}, {"frequency_cm-1": 86, "symmetry": "E (⊥ c)", "relative_intensity": 0, "raman_active": true, "kinetic_energy": "O 83%", "motion": "shifts H₂O groups"}, {"frequency_cm-1": 99, "symmetry": "A2 (∥ c)", "relative_intensity": 0, "raman_active": false, "kinetic_energy": "O 67%, C 25%"}, {"frequency_cm-1": 100, "symmetry": "E (⊥ c)", "relative_intensity": 0, "raman_active": true, "kinetic_energy": "O 71%, C 21%"}, {"frequency_cm-1": 106, "symmetry": "A1", "relative_intensity": null, "raman_active": true, "kinetic_energy": "O 75%"}, {"frequency_cm-1": 109, "symmetry": "E (⊥ c)", "relative_intensity": 0, "raman_active": true, "kinetic_energy": "O 52%, C 28%, Mn 17%"}, {"frequency_cm-1": 119, "symmetry": "E (⊥ c)", "relative_intensity": 0, "raman_active": true, "kinetic_energy": "O 82%"}, {"frequency_cm-1": 127, "symmetry": "E (⊥ c)", "relative_intensity": 0, "raman_active": true, "kinetic_energy": "O 39%, Mn 33%, C 23%"}, {"frequency_cm-1": 138, "symmetry": "A1", "relative_intensity": null, "raman_active": true, "kinetic_energy": "O 86%", "motion": "shifts H₂O groups"}, {"frequency_cm-1": 145, "symmetry": "E (⊥ c)", "relative_intensity": 0, "raman_active": true, "kinetic_energy": "O 77%, C 15%"}, {"frequency_cm-1": 160, "symmetry": "A2 (∥ c)", "relative_intensity": 1, "raman_active": false, "kinetic_energy": "Mn 71%, O 25%"}, {"frequency_cm-1": 164, "symmetry": "E (⊥ c)", "relative_intensity": 0, "raman_active": true, "kinetic_energy": "O 62%, Mn 21%"}, {"frequency_cm-1": 166, "symmetry": "A2 (∥ c)", "relative_intensity": 0, "raman_active": false, "kinetic_energy": "O 86%", "motion": "bends C₇H₄O₅ groups"}, {"frequency_cm-1": 173, "symmetry": "A1", "relative_intensity": null, "raman_active": true, "kinetic_energy": "O 91%", "motion": "bends C₇H₄O₅ groups"}, {"frequency_cm-1": 174, "symmetry": "E (⊥ c)", "relative_intensity": 0, "raman_active": true, "kinetic_energy": "O 73%, Mn 19%", "motion": "bends C₇H₄O₅ groups"}, {"frequency_cm-1": 178, "symmetry": "A2 (∥ c)", "relative_intensity": 1, "raman_active": false, "kinetic_energy": "O 55%, Mn 22%, C 19%"}, {"frequency_cm-1": 180, "symmetry": "E (⊥ c)", "relative_intensity": 0, "raman_active": true, "kinetic_energy": "O 73%", "motion": "bends C₇H₄O₅ groups"}, {"frequency_cm-1": 203, "symmetry": "E (⊥ c)", "relative_intensity": 0, "raman_active": true, "kinetic_energy": "O 60%, C 22%", "motion": "bends C₇H₄O₅ groups"}, {"frequency_cm-1": 203, "symmetry": "A2 (∥ c)", "relative_intensity": 0, "raman_active": false, "kinetic_energy": "O 56%, C 34%", "motion": "bends C₇H₄O₅ groups"}, {"frequency_cm-1": 216, "symmetry": "E (⊥ c)", "relative_intensity": 0, "raman_active": true, "kinetic_energy": "O 69%"}, {"frequency_cm-1": 217, "symmetry": "A2 (∥ c)", "relative_intensity": 0, "raman_active": false, "kinetic_energy": "Mn 46%, O 42%"}, {"frequency_cm-1": 218, "symmetry": "A1", "relative_intensity": null, "raman_active": true, "kinetic_energy": "O 65%, Mn 22%", "motion": "shifts H₂O groups"}, {"frequency_cm-1": 219, "symmetry": "E (⊥ c)", "relative_intensity": 0, "raman_active": true, "kinetic_energy": "Mn 57%, O 33%"}, {"frequency_cm-1": 246, "symmetry": "A2 (∥ c)", "relative_intensity": 0, "raman_active": false, "kinetic_energy": "O 68%, C 21%"}, {"frequency_cm-1": 260, "symmetry": "A1", "relative_intensity": null, "raman_active": true, "kinetic_energy": "O 47%, Mn 24%, C 23%"}, {"frequency_cm-1": 261, "symmetry": "E (⊥ c)", "relative_intensity": 2, "raman_active": true, "kinetic_energy": "O 69%, C 22%", "motion": "bends C₇H₄O₅ groups"}, {"frequency_cm-1": 272, "symmetry": "A1", "relative_intensity": null, "raman_active": true, "kinetic_energy": "C 63%, O 22%", "motion": "bends C₇H₄O₅ groups"}, {"frequency_cm-1": 272, "symmetry": "E (⊥ c)", "relative_intensity": 0, "raman_active": true, "kinetic_energy": "C 60%, O 21%, H 16%", "motion": "bends C₇H₄O₅ groups"}, {"frequency_cm-1": 290, "symmetry": "E (⊥ c)", "relative_intensity": 3, "raman_active": true, "kinetic_energy": "Mn 38%, O 33%, C 18%"}, {"frequency_cm-1": 302, "symmetry": "A2 (∥ c)", "relative_intensity": 0, "raman_active": false, "kinetic_energy": "H 87%", "motion": "turns H₂O groups"}, {"frequency_cm-1": 314, "symmetry": "E (⊥ c)", "relative_intensity": 0, "raman_active": true, "kinetic_energy": "O 53%, H 23%, C 19%"}, {"frequency_cm-1": 324, "symmetry": "E (⊥ c)", "relative_intensity": 3, "raman_active": true, "kinetic_energy": "H 67%", "motion": "turns H₂O groups"}, {"frequency_cm-1": 329, "symmetry": "A1", "relative_intensity": null, "raman_active": true, "kinetic_energy": "H 89%", "motion": "turns H₂O groups"}, {"frequency_cm-1": 330, "symmetry": "A2 (∥ c)", "relative_intensity": 0, "raman_active": false, "kinetic_energy": "O 65%, C 18%"}, {"frequency_cm-1": 342, "symmetry": "E (⊥ c)", "relative_intensity": 2, "raman_active": true, "kinetic_energy": "H 87%", "motion": "turns H₂O groups"}, {"frequency_cm-1": 350, "symmetry": "A2 (∥ c)", "relative_intensity": 0, "raman_active": false, "kinetic_energy": "C 63%, O 30%", "motion": "bends C₇H₄O₅ groups"}, {"frequency_cm-1": 360, "symmetry": "E (⊥ c)", "relative_intensity": 0, "raman_active": true, "kinetic_energy": "C 60%, O 35%", "motion": "bends C₇H₄O₅ groups"}, {"frequency_cm-1": 426, "symmetry": "E (⊥ c)", "relative_intensity": 0, "raman_active": true, "kinetic_energy": "O 76%", "motion": "bends C₇H₄O₅ groups"}, {"frequency_cm-1": 431, "symmetry": "A1", "relative_intensity": null, "raman_active": true, "kinetic_energy": "O 66%, C 24%", "motion": "bends C₇H₄O₅ groups"}, {"frequency_cm-1": 450, "symmetry": "A1", "relative_intensity": null, "raman_active": true, "kinetic_energy": "O 75%", "motion": "bends C₇H₄O₅ groups"}, {"frequency_cm-1": 457, "symmetry": "A2 (∥ c)", "relative_intensity": 2, "raman_active": false, "kinetic_energy": "H 87%", "motion": "turns H₂O groups"}, {"frequency_cm-1": 459, "symmetry": "E (⊥ c)", "relative_intensity": 0, "raman_active": true, "kinetic_energy": "O 61%, C 19%, H 17%", "motion": "bends C₇H₄O₅ groups"}, {"frequency_cm-1": 474, "symmetry": "E (⊥ c)", "relative_intensity": 0, "raman_active": true, "kinetic_energy": "H 49%, O 33%, C 17%"}, {"frequency_cm-1": 491, "symmetry": "A1", "relative_intensity": null, "raman_active": true, "kinetic_energy": "H 83%", "motion": "turns H₂O groups"}, {"frequency_cm-1": 494, "symmetry": "E (⊥ c)", "relative_intensity": 0, "raman_active": true, "kinetic_energy": "H 78%", "motion": "turns H₂O groups"}, {"frequency_cm-1": 501, "symmetry": "A2 (∥ c)", "relative_intensity": 0, "raman_active": false, "kinetic_energy": "O 60%, C 31%", "motion": "bends C₇H₄O₅ groups"}, {"frequency_cm-1": 514, "symmetry": "E (⊥ c)", "relative_intensity": 0, "raman_active": true, "kinetic_energy": "O 38%, H 33%, C 28%", "motion": "bends C₇H₄O₅ groups"}, {"frequency_cm-1": 525, "symmetry": "E (⊥ c)", "relative_intensity": 0, "raman_active": true, "kinetic_energy": "O 53%, C 25%, H 20%", "motion": "bends C₇H₄O₅ groups"}, {"frequency_cm-1": 532, "symmetry": "A2 (∥ c)", "relative_intensity": 2, "raman_active": false, "kinetic_energy": "O 52%, C 40%", "motion": "bends C₇H₄O₅ groups"}, {"frequency_cm-1": 552, "symmetry": "A2 (∥ c)", "relative_intensity": 0, "raman_active": false, "kinetic_energy": "O 43%, C 43%", "motion": "bends C₇H₄O₅ groups"}, {"frequency_cm-1": 560, "symmetry": "E (⊥ c)", "relative_intensity": 0, "raman_active": true, "kinetic_energy": "O 46%, C 45%", "motion": "bends C₇H₄O₅ groups"}, {"frequency_cm-1": 569, "symmetry": "A1", "relative_intensity": null, "raman_active": true, "kinetic_energy": "O 69%, C 27%", "motion": "bends C₇H₄O₅ groups"}, {"frequency_cm-1": 573, "symmetry": "E (⊥ c)", "relative_intensity": 0, "raman_active": true, "kinetic_energy": "O 59%, C 32%", "motion": "bends C₇H₄O₅ groups"}, {"frequency_cm-1": 588, "symmetry": "E (⊥ c)", "relative_intensity": 0, "raman_active": true, "kinetic_energy": "C 81%", "motion": "bends C₇H₄O₅ groups"}, {"frequency_cm-1": 590, "symmetry": "A1", "relative_intensity": null, "raman_active": true, "kinetic_energy": "C 81%", "motion": "bends C₇H₄O₅ groups"}, {"frequency_cm-1": 628, "symmetry": "A2 (∥ c)", "relative_intensity": 0, "raman_active": false, "kinetic_energy": "C 56%, O 38%", "motion": "bends C₇H₄O₅ groups"}, {"frequency_cm-1": 630, "symmetry": "E (⊥ c)", "relative_intensity": 0, "raman_active": true, "kinetic_energy": "C 53%, O 42%", "motion": "bends C₇H₄O₅ groups"}, {"frequency_cm-1": 698, "symmetry": "E (⊥ c)", "relative_intensity": 0, "raman_active": true, "kinetic_energy": "C 57%, O 26%, H 17%", "motion": "bends C₇H₄O₅ groups"}, {"frequency_cm-1": 698, "symmetry": "A2 (∥ c)", "relative_intensity": 0, "raman_active": false, "kinetic_energy": "C 57%, O 26%, H 17%", "motion": "bends C₇H₄O₅ groups"}, {"frequency_cm-1": 748, "symmetry": "A1", "relative_intensity": null, "raman_active": true, "kinetic_energy": "O 51%, C 32%, H 17%"}, {"frequency_cm-1": 751, "symmetry": "E (⊥ c)", "relative_intensity": 5, "raman_active": true, "kinetic_energy": "O 50%, C 32%, H 17%"}, {"frequency_cm-1": 758, "symmetry": "A2 (∥ c)", "relative_intensity": 0, "raman_active": false, "kinetic_energy": "C 62%, H 32%", "motion": "bends C₇H₄O₅ groups"}, {"frequency_cm-1": 760, "symmetry": "E (⊥ c)", "relative_intensity": 0, "raman_active": true, "kinetic_energy": "C 81%", "motion": "bends C₇H₄O₅ groups"}, {"frequency_cm-1": 765, "symmetry": "E (⊥ c)", "relative_intensity": 0, "raman_active": true, "kinetic_energy": "H 77%", "motion": "turns H₂O groups"}, {"frequency_cm-1": 766, "symmetry": "A2 (∥ c)", "relative_intensity": 1, "raman_active": false, "kinetic_energy": "H 64%, C 30%", "motion": "turns H₂O groups"}, {"frequency_cm-1": 777, "symmetry": "E (⊥ c)", "relative_intensity": 0, "raman_active": true, "kinetic_energy": "H 78%", "motion": "turns H₂O groups"}, {"frequency_cm-1": 782, "symmetry": "A1", "relative_intensity": null, "raman_active": true, "kinetic_energy": "H 78%, O 17%", "motion": "turns H₂O groups"}, {"frequency_cm-1": 793, "symmetry": "A2 (∥ c)", "relative_intensity": 0, "raman_active": false, "kinetic_energy": "C 75%", "motion": "bends C₇H₄O₅ groups"}, {"frequency_cm-1": 795, "symmetry": "E (⊥ c)", "relative_intensity": 2, "raman_active": true, "kinetic_energy": "C 65%, H 22%", "motion": "bends C₇H₄O₅ groups"}, {"frequency_cm-1": 843, "symmetry": "A1", "relative_intensity": null, "raman_active": true, "kinetic_energy": "C 48%, O 42%"}, {"frequency_cm-1": 844, "symmetry": "E (⊥ c)", "relative_intensity": 0, "raman_active": true, "kinetic_energy": "C 47%, O 42%"}, {"frequency_cm-1": 860, "symmetry": "A1", "relative_intensity": null, "raman_active": true, "kinetic_energy": "H 72%, C 27%", "motion": "bends C₇H₄O₅ groups"}, {"frequency_cm-1": 864, "symmetry": "E (⊥ c)", "relative_intensity": 0, "raman_active": true, "kinetic_energy": "H 71%, C 28%", "motion": "bends C₇H₄O₅ groups"}, {"frequency_cm-1": 878, "symmetry": "E (⊥ c)", "relative_intensity": 0, "raman_active": true, "kinetic_energy": "H 63%, C 35%", "motion": "bends C₇H₄O₅ groups"}, {"frequency_cm-1": 880, "symmetry": "A2 (∥ c)", "relative_intensity": 0, "raman_active": false, "kinetic_energy": "H 63%, C 35%", "motion": "bends C₇H₄O₅ groups"}, {"frequency_cm-1": 962, "symmetry": "A1", "relative_intensity": null, "raman_active": true, "kinetic_energy": "H 87%", "motion": "bends C₇H₄O₅ groups"}, {"frequency_cm-1": 963, "symmetry": "E (⊥ c)", "relative_intensity": 3, "raman_active": true, "kinetic_energy": "H 91%", "motion": "bends C₇H₄O₅ groups"}, {"frequency_cm-1": 968, "symmetry": "A2 (∥ c)", "relative_intensity": 0, "raman_active": false, "kinetic_energy": "H 95%", "motion": "bends C₇H₄O₅ groups"}, {"frequency_cm-1": 974, "symmetry": "E (⊥ c)", "relative_intensity": 2, "raman_active": true, "kinetic_energy": "H 83%", "motion": "bends C₇H₄O₅ groups"}, {"frequency_cm-1": 981, "symmetry": "E (⊥ c)", "relative_intensity": 0, "raman_active": true, "kinetic_energy": "C 50%, H 26%, O 24%"}, {"frequency_cm-1": 983, "symmetry": "A1", "relative_intensity": null, "raman_active": true, "kinetic_energy": "C 56%, O 26%, H 18%", "motion": "stretches C–C"}, {"frequency_cm-1": 1088, "symmetry": "A2 (∥ c)", "relative_intensity": 5, "raman_active": false, "kinetic_energy": "C 59%, O 36%"}, {"frequency_cm-1": 1092, "symmetry": "E (⊥ c)", "relative_intensity": 0, "raman_active": true, "kinetic_energy": "C 59%, O 36%"}, {"frequency_cm-1": 1120, "symmetry": "A1", "relative_intensity": null, "raman_active": true, "kinetic_energy": "H 49%, C 34%, O 17%"}, {"frequency_cm-1": 1120, "symmetry": "E (⊥ c)", "relative_intensity": 0, "raman_active": true, "kinetic_energy": "H 50%, C 34%, O 16%"}, {"frequency_cm-1": 1232, "symmetry": "A2 (∥ c)", "relative_intensity": 0, "raman_active": false, "kinetic_energy": "H 73%, C 23%", "motion": "bends C₇H₄O₅ groups"}, {"frequency_cm-1": 1233, "symmetry": "E (⊥ c)", "relative_intensity": 0, "raman_active": true, "kinetic_energy": "H 73%, C 23%", "motion": "bends C₇H₄O₅ groups"}, {"frequency_cm-1": 1274, "symmetry": "A1", "relative_intensity": null, "raman_active": true, "kinetic_energy": "C 62%, O 21%, H 17%", "motion": "stretches C–O"}, {"frequency_cm-1": 1280, "symmetry": "E (⊥ c)", "relative_intensity": 1, "raman_active": true, "kinetic_energy": "C 63%, O 22%, H 15%", "motion": "stretches C–O"}, {"frequency_cm-1": 1339, "symmetry": "E (⊥ c)", "relative_intensity": 2, "raman_active": true, "kinetic_energy": "C 55%, H 25%, O 21%"}, {"frequency_cm-1": 1342, "symmetry": "A1", "relative_intensity": null, "raman_active": true, "kinetic_energy": "C 53%, H 27%, O 20%"}, {"frequency_cm-1": 1368, "symmetry": "E (⊥ c)", "relative_intensity": 3, "raman_active": true, "kinetic_energy": "C 83%", "motion": "stretches C–C antisymmetrically"}, {"frequency_cm-1": 1369, "symmetry": "A2 (∥ c)", "relative_intensity": 2, "raman_active": false, "kinetic_energy": "C 85%", "motion": "stretches C–C antisymmetrically"}, {"frequency_cm-1": 1387, "symmetry": "A1", "relative_intensity": null, "raman_active": true, "kinetic_energy": "C 71%, O 18%", "motion": "stretches C–O"}, {"frequency_cm-1": 1392, "symmetry": "E (⊥ c)", "relative_intensity": 40, "raman_active": true, "kinetic_energy": "C 66%, O 18%, H 17%", "motion": "stretches C–O"}, {"frequency_cm-1": 1421, "symmetry": "A2 (∥ c)", "relative_intensity": 4, "raman_active": false, "kinetic_energy": "H 51%, C 46%"}, {"frequency_cm-1": 1424, "symmetry": "E (⊥ c)", "relative_intensity": 0, "raman_active": true, "kinetic_energy": "H 50%, C 47%"}, {"frequency_cm-1": 1438, "symmetry": "E (⊥ c)", "relative_intensity": 2, "raman_active": true, "kinetic_energy": "C 52%, H 33%, O 15%"}, {"frequency_cm-1": 1442, "symmetry": "A1", "relative_intensity": null, "raman_active": true, "kinetic_energy": "C 43%, H 41%, O 16%"}, {"frequency_cm-1": 1490, "symmetry": "E (⊥ c)", "relative_intensity": 0, "raman_active": true, "kinetic_energy": "C 67%, H 26%"}, {"frequency_cm-1": 1491, "symmetry": "A2 (∥ c)", "relative_intensity": 6, "raman_active": false, "kinetic_energy": "C 67%, H 26%"}, {"frequency_cm-1": 1519, "symmetry": "A2 (∥ c)", "relative_intensity": 21, "raman_active": false, "kinetic_energy": "C 73%, O 26%", "motion": "stretches C–O antisymmetrically"}, {"frequency_cm-1": 1546, "symmetry": "E (⊥ c)", "relative_intensity": 0, "raman_active": true, "kinetic_energy": "C 73%, O 21%", "motion": "stretches C–O antisymmetrically"}, {"frequency_cm-1": 1565, "symmetry": "E (⊥ c)", "relative_intensity": 3, "raman_active": true, "kinetic_energy": "C 66%, H 26%"}, {"frequency_cm-1": 1566, "symmetry": "A1", "relative_intensity": null, "raman_active": true, "kinetic_energy": "C 68%, H 27%"}, {"frequency_cm-1": 1611, "symmetry": "A1", "relative_intensity": null, "raman_active": true, "kinetic_energy": "C 87%", "motion": "stretches C–C"}, {"frequency_cm-1": 1613, "symmetry": "E (⊥ c)", "relative_intensity": 0, "raman_active": true, "kinetic_energy": "C 81%, H 17%", "motion": "stretches C–C"}, {"frequency_cm-1": 1614, "symmetry": "A2 (∥ c)", "relative_intensity": 0, "raman_active": false, "kinetic_energy": "C 86%", "motion": "stretches C–C"}, {"frequency_cm-1": 1619, "symmetry": "E (⊥ c)", "relative_intensity": 0, "raman_active": true, "kinetic_energy": "C 84%", "motion": "stretches C–C"}, {"frequency_cm-1": 1639, "symmetry": "A2 (∥ c)", "relative_intensity": 1, "raman_active": false, "kinetic_energy": "H 92%", "motion": "bends H₂O groups"}, {"frequency_cm-1": 1653, "symmetry": "E (⊥ c)", "relative_intensity": 3, "raman_active": true, "kinetic_energy": "H 88%", "motion": "bends H₂O groups"}, {"frequency_cm-1": 1658, "symmetry": "A1", "relative_intensity": null, "raman_active": true, "kinetic_energy": "H 91%", "motion": "bends H₂O groups"}, {"frequency_cm-1": 1660, "symmetry": "E (⊥ c)", "relative_intensity": 0, "raman_active": true, "kinetic_energy": "H 89%", "motion": "bends H₂O groups"}, {"frequency_cm-1": 2850, "symmetry": "A2 (∥ c)", "relative_intensity": 100, "raman_active": false, "kinetic_energy": "H 93%", "motion": "stretches O–H"}, {"frequency_cm-1": 2853, "symmetry": "E (⊥ c)", "relative_intensity": 15, "raman_active": true, "kinetic_energy": "H 93%", "motion": "stretches O–H"}, {"frequency_cm-1": 2869, "symmetry": "A1", "relative_intensity": null, "raman_active": true, "kinetic_energy": "H 93%", "motion": "stretches O–H"}, {"frequency_cm-1": 2889, "symmetry": "E (⊥ c)", "relative_intensity": 4, "raman_active": true, "kinetic_energy": "H 93%", "motion": "stretches O–H"}, {"frequency_cm-1": 3155, "symmetry": "A2 (∥ c)", "relative_intensity": 0, "raman_active": false, "kinetic_energy": "H 92%", "motion": "stretches C–H"}, {"frequency_cm-1": 3155, "symmetry": "E (⊥ c)", "relative_intensity": 0, "raman_active": true, "kinetic_energy": "H 92%", "motion": "stretches C–H"}, {"frequency_cm-1": 3155, "symmetry": "E (⊥ c)", "relative_intensity": 0, "raman_active": true, "kinetic_energy": "H 92%", "motion": "stretches C–H"}, {"frequency_cm-1": 3156, "symmetry": "A1", "relative_intensity": null, "raman_active": true, "kinetic_energy": "H 92%", "motion": "stretches C–H"}, {"frequency_cm-1": 3351, "symmetry": "A2 (∥ c)", "relative_intensity": 13, "raman_active": false, "kinetic_energy": "H 94%", "motion": "stretches O–H"}, {"frequency_cm-1": 3353, "symmetry": "E (⊥ c)", "relative_intensity": 15, "raman_active": true, "kinetic_energy": "H 94%", "motion": "stretches O–H"}, {"frequency_cm-1": 3365, "symmetry": "E (⊥ c)", "relative_intensity": 4, "raman_active": true, "kinetic_energy": "H 94%", "motion": "stretches O–H"}, {"frequency_cm-1": 3374, "symmetry": "A1", "relative_intensity": null, "raman_active": true, "kinetic_energy": "H 94%", "motion": "stretches O–H"}, {"frequency_cm-1": 3804, "symmetry": "A2 (∥ c)", "relative_intensity": 0, "raman_active": false, "kinetic_energy": "H 94%", "motion": "stretches O–H"}, {"frequency_cm-1": 3804, "symmetry": "A1", "relative_intensity": null, "raman_active": true, "kinetic_energy": "H 94%", "motion": "stretches O–H"}, {"frequency_cm-1": 3804, "symmetry": "E (⊥ c)", "relative_intensity": 2, "raman_active": true, "kinetic_energy": "H 94%", "motion": "stretches O–H"}, {"frequency_cm-1": 3805, "symmetry": "E (⊥ c)", "relative_intensity": 1, "raman_active": true, "kinetic_energy": "H 94%", "motion": "stretches O–H"}]}, "ground_state": {"method": "r²SCAN+rVV10", "program": "dft", "energy_above_hull_meV_per_atom": 163, "magnetic_order": "antiferromagnetic"}, "notes_on_the_results": {"notes": ["The Born charges, as means over directions and each element's atoms, are 2.59 for Mn, 0.47 for H, 0.49 for C and −1.40 for O. A line's dipole needn't follow from the mean Born charges, since their principal values run from 2.22 to 3.33 for Mn, from −0.04 to 1.98 for H, from −1.40 to 3.29 for C and from −3.68 to −0.40 for O.", "The lowest vibration at Γ, at 40 cm⁻¹, is too near zero to tell whether the crystal would distort.", "A proton lies in a short hydrogen bond, which harmonic vibrations describe poorly."]}, "run_times": {"this_property": ["r²SCAN+rVV10 finite-difference Γ-point phonons with their ground state (138 atoms, 9 k-points, spin-polarised): 2.7 h on 16 vCPUs (Intel Xeon).", "r²SCAN+rVV10 single point with Berry-phase polarisation, 70 runs (138 atoms, 32 k-points, spin-polarised): 77 s to 13 min each on 16 vCPUs (Intel Xeon), summing to 5.1 h.", "HSE06 single point (138 atoms, 4 k-points, spin-polarised): 3.8 min on 16 vCPUs (Intel Xeon).", "HSE06 DFPT permittivity and Born charges with their ground state (138 atoms, 4 k-points, further k-points of its own for the field's response, spin-polarised): 19 min on 32 vCPUs (Intel Xeon).", "Together these used 136 vCPU-hours."]}}